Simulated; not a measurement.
{"material": "AuAl₂ on BeTe(110)", "family": "semiconductors under one contact", "design": {"semiconductor": "BeTe", "face": "(110)", "contact": "AuAl2"}, "name": "AuAl₂ on BeTe(110)", "semiconductor": "BeTe", "semiconductor_face": "(110)", "contact": "AuAl2", "contact_structure": "fluorite type", "contact_space_group": "Fm-3m", "spin": "none, so any magnetic order is left out", "terminating_element": null, "segregated_element": null, "method": "Periodic cells of alternating semiconductor and contact, each with two interfaces and its own orientation of the contact, which takes the strain. The learned potential PET-MAD chose each cell's endings and arrangement. Our DFT code then relaxed all but the semiconductor's middle in r²SCAN (PAW, 480 eV). A barrier joins r²SCAN's Fermi level to the bulk's HSE06 band edges through the electrostatic potential in that middle, with spin–orbit coupling in the valence edge. It and the interface energy are means of the cell's two interfaces. The interface energy is against the bulk semiconductor and the strained contact, whose strain energy is the learned potential's, at the chemical potentials given, which are in the middle of any range that is left free, and against the pure element for any added atoms. That with no reservoir has each cell at the potentials that favour it least, of those that the two crystals allow. A relaxation has settled once its forces are under 0.12 eV/Å and the next step promises under 0.03 eV, or once they are under 0.35 eV/Å and two steps have gained under 0.03 eV.", "check_against_measurements": {"summary": "The calculated electron barriers were compared with 84 published values, for cleanly laid metals and a few silicides on 16 semiconductors, and their difference between two semiconductors under one contact was 0.42 eV off (root mean square), or 0.38 eV without two partly finished cases. Diamond, SiC, GaN and ZnO were then set aside, as their barriers had been 0.6 to 1.2 eV off in separate checks of changing the contact, and on the other eleven it was 0.30 eV off, against 0.58 eV for predicting none, with barriers that were 0.16 eV too low on average, and nearly 0.4 eV on ZnS, ZnTe and CdTe. The difference between two contacts on one III–V crystal was worse than predicting none, and so was that between two nitrides or other such compounds on Si or Ge. On Ge, counting a later comparison, six of the seven contacts that were calculated under 0.35 eV measure 0.49 to 0.60. The ordered alloys, InAs, GaSb, AlSb, AlP, BP, BAs, BeTe, CdSe, the polar faces of CdS, compound contacts on any of these but Si and Ge, hole barriers, interface energies and the effect of changing the face are unchecked.", "properties": {"electron barrier": {"bar": "missed, with an error in a change of 0.42 eV, against a bar of 0.40 and 1.50 for predicting no change, once two partly finished cases are counted", "least_change_taken_as_resolved": "0.45 eV"}}, "failed": {"a barrier's change between two contacts on one III–V crystal": "an error in a change of 0.22 eV, against a bar of 0.40 and 0.17 for predicting no change", "a barrier's change between two nitrides or other such compounds on Si or Ge": "an error in a change of 0.36 eV, against a bar of 0.40 and 0.26 for predicting no change"}}, "notes": ["every interface is clean and at 0 K; the search lets the outer 3 to 4 Å of each crystal mix, which for a reactive metal can take up most or all of the contact, as that may be only 11 Å thick", "the search is short and can miss the lowest arrangement, and the barriers have no image lowering or band bending", "the k-mesh is shifted to leave out the zone's centre, so states at a band's very edge aren't sampled; a negative barrier means that the Fermi level lies in the band, and its size is rough", "VASP supplied the band edges' small steps from the k-mesh to the true extrema, and the spin–orbit shift"], "caution": "Some of these results are doubtful; see the notes after them.", "electron_barrier_eV": 2.1, "hole_barrier_eV": 0.31, "hse06_band_gap_eV": 2.41, "interface_energy_J_per_m2": 1.11, "interface_energy_with_no_reservoir_J_per_m2": 1.45, "values_are": "means over the cells", "cells_without_a_result": 0, "barrier_standard_error_eV": 0.15, "barrier_standard_error_is": "from the difference between a cell's two interfaces", "chemical_potentials_against_the_elements_eV": {"Be": -0.47, "Te": -0.47, "Au": -0.73, "Al": -0.36}, "cells": [{"contact_face": "(100)", "contact_strains_percent": [5.3, -0.7], "area_angstrom2": 113.3, "formula": "Al49Au28Be64Te71", "electron_barrier_eV": 1.95, "hole_barrier_eV": 0.45, "interface_energy_J_per_m2": 1.07, "rough_electron_barriers_at_the_semiconductors_upper_and_lower_faces_from_the_field_in_its_middle_eV": [2.11, 1.8], "k_mesh": [4, 2, 1], "largest_force_eV_per_angstrom": 0.055, "relaxation_settled": true, "thickest_mixed_layer_angstrom": 1.6, "contact_atoms": 77, "contact_atoms_over_3.6_angstrom_from_the_semiconductors": 47, "structure_from_the_learned_potential": {"lattice_angstrom": [[-8.005, 5.66, 0.0], [-4.002, -11.32, 0.0], [-1.774, 5.166, 41.348]], "species": ["Au", "Au", "Au", "Au", "Au", "Au", "Al", "Al", "Al", "Al", "Al", "Al", "Al", "Al", "Al", "Al", "Al", "Al", "Au", "Au", "Au", "Au", "Te", "Te", "Be", "Te", "Te", "Be", "Te", "Te", "Te", "Te", "Te", "Be", "Be", "Te", "Be", "Be", "Be", "Be", "Te", "Te", "Te", "Te", "Be", "Te", "Be", "Be", "Be", "Be", "Be", "Be", "Be", "Be", "Te", "Te", "Te", "Te", "Te", "Te", "Te", "Te", "Te", "Te", "Be", "Be", "Be", "Be", "Be", "Te", "Te", "Te", "Te", "Te", "Be", "Be", "Be", "Be", "Be", "Te", "Te", "Te", "Te", "Te", "Be", "Be", "Be", "Be", "Be", "Te", "Te", "Te", "Te", "Te", "Be", "Be", "Be", "Be", "Be", "Te", "Te", "Te", "Te", "Te", "Be", "Be", "Be", "Be", "Be", "Te", "Te", "Te", "Te", "Te", "Be", "Be", "Be", "Be", "Be", "Te", "Te", "Te", "Te", "Te", "Be", "Be", "Be", "Be", "Be", "Te", "Te", "Te", "Te", "Te", "Be", "Be", "Be", "Be", "Be", "Be", "Be", "Be", "Te", "Be", "Te", "Te", "Be", "Te", "Te", "Te", "Be", "Te", "Te", "Be", "Te", "Al", "Te", "Au", "Au", "Te", "Au", "Au", "Au", "Au", "Al", "Al", "Al", "Al", "Al", "Al", "Al", "Al", "Al", "Al", "Al", "Al", "Au", "Au", "Au", "Au", "Au", "Au", "Al", "Al", "Al", "Al", "Al", "Al", "Al", "Al", "Al", "Al", "Al", "Al", "Au", "Au", "Au", "Au", "Au", "Au", "Al", "Al", "Al", "Al", "Al", "Al", "Al", "Al", "Al", "Al", "Al", "Al"], "cartesian_positions_angstrom": [[-9.359, 1.193, -18.554], [-3.342, -0.588, -18.519], [-5.414, -6.302, -18.524], [-7.324, -2.533, -18.482], [-5.363, 3.166, -18.48], [-11.359, -4.412, -18.355], [-3.374, -5.367, -17.195], [-7.412, 2.218, -17.176], [-4.409, 1.248, -17.151], [-5.266, -1.639, -17.15], [-7.434, -7.084, -17.112], [-9.343, -3.391, -17.07], [-4.436, -8.137, -17.075], [-1.382, 0.28, -17.048], [-8.502, -0.707, -17.075], [-2.268, -2.512, -17.07], [-6.24, -4.355, -17.018], [-10.221, -6.277, -16.872], [-8.265, 4.132, -15.774], [-4.183, -3.422, -15.734], [-2.585, -7.176, -15.681], [-8.225, -5.203, -15.59], [-6.376, 0.265, -15.479], [-6.498, -9.085, -15.41], [-11.489, -5.846, -14.132], [-1.937, -4.117, -14.085], [-10.213, -3.857, -14.034], [-3.852, -5.685, -14.069], [-6.024, -4.444, -13.928], [-4.025, -1.296, -12.188], [-8.02, -7.019, -12.13], [-7.99, -1.306, -12.124], [-7.996, 4.275, -12.056], [-2.136, -2.773, -12.02], [-6.01, -2.697, -11.97], [-3.971, -7.044, -11.974], [-9.894, -2.724, -11.873], [-6.044, -8.145, -11.531], [-5.96, 3.142, -11.504], [-4.014, -0.082, -10.098], [-1.993, -4.211, -10.027], [-6.006, -4.216, -10.019], [-2.011, 1.384, -9.999], [-9.978, -4.24, -9.989], [-8.04, -0.043, -10.067], [-6.008, 1.367, -9.974], [-7.97, 5.702, -10.006], [-7.983, -5.664, -10.03], [-4.0, -5.59, -9.972], [-2.009, -2.828, -8.01], [-6.011, -2.822, -8.002], [-5.997, 2.829, -7.99], [-6.0, -8.488, -7.988], [-9.993, -2.82, -7.989], [-8.001, 4.25, -8.019], [-4.003, -1.412, -8.018], [-7.997, -7.076, -8.012], [-3.998, -7.07, -8.008], [-8.007, -1.403, -8.008], [-6.004, -4.245, -6.004], [-6.004, 1.415, -6.004], [-2.001, -4.245, -6.004], [-6.004, -9.905, -6.004], [-10.006, -4.245, -6.004], [-4.002, 0.0, -6.004], [-8.005, -5.66, -6.004], [0.0, 0.0, -6.004], [-4.002, -5.66, -6.004], [-8.005, 0.0, -6.004], [-4.002, -1.415, -4.002], [-8.005, -7.075, -4.002], [-8.005, 4.245, -4.002], [-4.002, -7.075, -4.002], [-8.005, -1.415, -4.002], [-6.004, -8.49, -4.002], [-6.004, -2.83, -4.002], [-10.006, -2.83, -4.002], [-2.001, -2.83, -4.002], [-6.004, 2.83, -4.002], [-6.004, -9.905, -2.001], [-6.004, -4.245, -2.001], [-10.006, -4.245, -2.001], [-2.001, -4.245, -2.001], [-6.004, 1.415, -2.001], [-4.002, -5.66, -2.001], [-4.002, 0.0, -2.001], [-8.005, 0.0, -2.001], [-4.002, -11.32, -2.001], [-8.005, -5.66, -2.001], [-4.002, -7.075, 0.0], [-4.002, -1.415, 0.0], [-8.005, -1.415, 0.0], [-8.005, 4.245, 0.0], [-8.005, -7.075, 0.0], [-2.001, -2.83, 0.0], [-6.004, -8.49, 0.0], [-6.004, 2.83, 0.0], [-10.006, -2.83, 0.0], [-6.004, -2.83, 0.0], [-2.001, -4.245, 2.001], [-6.004, -9.905, 2.001], [-6.004, 1.415, 2.001], [-10.006, -4.245, 2.001], [-6.004, -4.245, 2.001], [-4.002, -11.32, 2.001], [-4.002, -5.66, 2.001], [-8.005, -5.66, 2.001], [-8.005, 0.0, 2.001], [-4.002, 0.0, 2.001], [-8.005, 4.245, 4.002], [-4.002, -7.075, 4.002], [-8.005, -7.075, 4.002], [-8.005, -1.415, 4.002], [-4.002, -1.415, 4.002], [-10.006, -2.83, 4.002], [-2.001, -2.83, 4.002], [-6.004, -2.83, 4.002], [-6.004, 2.83, 4.002], [-6.004, -8.49, 4.002], [-10.006, -4.245, 6.004], [-2.001, -4.245, 6.004], [-6.004, -4.245, 6.004], [-6.004, 1.415, 6.004], [-6.004, -9.905, 6.004], [-8.005, 0.0, 6.004], [-4.002, -11.32, 6.004], [-4.002, 0.0, 6.004], [-8.005, -5.66, 6.004], [-4.002, -5.66, 6.004], [-4.0, -1.411, 7.965], [-8.029, 4.265, 7.986], [-7.991, -1.45, 7.987], [-4.008, -7.089, 8.039], [-8.004, -7.054, 8.055], [-2.013, -2.813, 7.968], [-6.019, 2.842, 8.014], [-5.978, -2.832, 8.024], [-10.007, -2.842, 8.025], [-6.02, -8.522, 8.057], [-4.015, 0.27, 9.75], [-7.914, 0.112, 9.843], [-0.155, 0.088, 9.953], [-2.017, -4.302, 9.932], [-3.99, -5.732, 10.09], [-6.007, 1.536, 10.016], [-10.024, -4.274, 10.048], [-8.001, -5.676, 10.118], [-5.992, -4.302, 10.083], [-2.025, 1.573, 10.131], [-3.964, -1.27, 11.665], [-2.016, -2.654, 11.661], [-7.884, 4.126, 11.828], [-8.091, -1.158, 11.972], [-9.829, -2.875, 12.024], [-3.853, -7.128, 12.238], [-6.072, -2.833, 12.372], [-8.139, -6.464, 12.494], [-8.286, -3.991, 13.854], [-1.476, -2.988, 13.933], [-5.919, 1.662, 13.961], [-6.058, -7.708, 13.992], [-9.995, -0.177, 14.063], [-0.249, -0.201, 14.152], [-4.252, -2.13, 14.237], [-6.296, -3.096, 15.328], [-10.23, -4.867, 15.333], [-4.046, -6.821, 15.386], [-7.162, -5.798, 15.391], [-9.13, -2.166, 15.459], [-5.153, -9.603, 15.5], [-8.124, 0.72, 15.496], [-3.921, 2.704, 15.521], [-2.246, -1.036, 15.555], [-3.162, -4.027, 15.535], [-7.095, 3.649, 15.543], [-5.091, -0.269, 15.684], [-9.08, -6.729, 16.847], [-5.159, -4.959, 16.833], [-7.156, -1.192, 16.911], [-11.145, -3.011, 16.918], [-9.072, 2.652, 16.95], [-3.145, 0.823, 17.052], [-3.129, -3.97, 18.362], [-9.16, -2.082, 18.381], [-7.113, -5.843, 18.386], [-5.103, -9.588, 18.41], [-7.068, 3.606, 18.382], [-5.166, -0.198, 18.448], [-10.115, -4.893, 18.387], [-4.167, 2.719, 18.477], [-2.115, -1.136, 18.45], [-8.122, 0.726, 18.435], [-6.106, -3.062, 18.396], [-4.148, -6.787, 18.433], [-6.129, -7.708, 19.912], [-8.105, 5.478, 19.868], [-6.145, 1.709, 19.89], [-4.126, -2.114, 19.877], [-10.166, -0.179, 19.868], [-8.11, -3.954, 19.872], [-4.145, -6.755, 21.376], [-10.131, -4.863, 21.282], [-4.135, 2.644, 21.345], [-2.088, -1.171, 21.304], [-8.159, 0.762, 21.306], [-6.125, -3.043, 21.333], [-7.124, 3.607, 21.359], [-5.157, -0.216, 21.333], [-3.137, -3.974, 21.392], [-9.153, -2.071, 21.335], [-7.108, -5.812, 21.389], [-5.116, -9.628, 21.344]]}, "structure_relaxed_in_r2scan": {"lattice_angstrom": [[-8.005, 5.66, 0.0], [-4.002, -11.32, 0.0], [-1.761, 5.147, 41.321]], "species": ["Au", "Au", "Au", "Au", "Au", "Au", "Al", "Al", "Al", "Al", "Al", "Al", "Al", "Al", "Al", "Al", "Al", "Al", "Au", "Au", "Au", "Au", "Te", "Te", "Be", "Te", "Te", "Be", "Te", "Te", "Te", "Te", "Te", "Be", "Be", "Te", "Be", "Be", "Be", "Be", "Te", "Te", "Te", "Te", "Be", "Te", "Be", "Be", "Be", "Be", "Be", "Be", "Be", "Be", "Te", "Te", "Te", "Te", "Te", "Te", "Te", "Te", "Te", "Te", "Be", "Be", "Be", "Be", "Be", "Te", "Te", "Te", "Te", "Te", "Be", "Be", "Be", "Be", "Be", "Te", "Te", "Te", "Te", "Te", "Be", "Be", "Be", "Be", "Be", "Te", "Te", "Te", "Te", "Te", "Be", "Be", "Be", "Be", "Be", "Te", "Te", "Te", "Te", "Te", "Be", "Be", "Be", "Be", "Be", "Te", "Te", "Te", "Te", "Te", "Be", "Be", "Be", "Be", "Be", "Te", "Te", "Te", "Te", "Te", "Be", "Be", "Be", "Be", "Be", "Te", "Te", "Te", "Te", "Te", "Be", "Be", "Be", "Be", "Be", "Be", "Be", "Be", "Te", "Be", "Te", "Te", "Be", "Te", "Te", "Te", "Be", "Te", "Te", "Be", "Te", "Al", "Te", "Au", "Au", "Te", "Au", "Au", "Au", "Au", "Al", "Al", "Al", "Al", "Al", "Al", "Al", "Al", "Al", "Al", "Al", "Al", "Au", "Au", "Au", "Au", "Au", "Au", "Al", "Al", "Al", "Al", "Al", "Al", "Al", "Al", "Al", "Al", "Al", "Al", "Au", "Au", "Au", "Au", "Au", "Au", "Al", "Al", "Al", "Al", "Al", "Al", "Al", "Al", "Al", "Al", "Al", "Al"], "cartesian_positions_angstrom": [[-9.376, 1.212, -18.575], [-3.333, -0.584, -18.501], [-5.406, -6.263, -18.507], [-7.323, -2.524, -18.499], [-5.38, 3.176, -18.498], [-11.348, -4.368, -18.366], [-3.374, -5.342, -17.198], [-7.415, 2.2, -17.186], [-4.406, 1.27, -17.143], [-5.272, -1.636, -17.167], [-7.435, -7.082, -17.128], [-9.348, -3.352, -17.065], [-4.436, -8.112, -17.05], [-1.351, 0.29, -17.03], [-8.483, -0.686, -17.09], [-2.263, -2.513, -17.085], [-6.269, -4.335, -17.016], [-10.255, -6.264, -16.895], [-8.26, 4.106, -15.769], [-4.177, -3.398, -15.712], [-2.589, -7.122, -15.662], [-8.28, -5.238, -15.597], [-6.371, 0.249, -15.46], [-6.487, -9.064, -15.381], [-11.426, -5.884, -14.162], [-1.987, -4.122, -14.055], [-10.193, -3.873, -14.038], [-3.886, -5.722, -14.06], [-6.048, -4.457, -13.951], [-4.024, -1.308, -12.166], [-8.034, -7.036, -12.104], [-7.982, -1.318, -12.095], [-7.999, 4.272, -12.064], [-2.132, -2.78, -12.007], [-6.002, -2.703, -11.964], [-3.967, -7.064, -11.976], [-9.891, -2.732, -11.872], [-6.044, -8.162, -11.541], [-5.975, 3.129, -11.499], [-4.016, -0.077, -10.084], [-1.995, -4.218, -10.023], [-6.007, -4.227, -10.024], [-2.006, 1.376, -9.995], [-9.977, -4.245, -9.988], [-8.036, -0.041, -10.05], [-6.013, 1.362, -9.964], [-7.968, 5.69, -10.01], [-7.987, -5.666, -10.021], [-3.999, -5.602, -9.977], [-2.008, -2.832, -8.009], [-6.009, -2.827, -8.005], [-5.998, 2.829, -7.984], [-6.0, -8.488, -7.985], [-9.995, -2.823, -7.988], [-8.002, 4.248, -8.02], [-4.005, -1.414, -8.018], [-7.999, -7.076, -8.008], [-3.999, -7.071, -8.008], [-8.008, -1.408, -8.006], [-6.004, -4.245, -6.004], [-6.004, 1.415, -6.004], [-2.001, -4.245, -6.004], [-6.004, -9.905, -6.004], [-10.006, -4.245, -6.004], [-4.002, 0.0, -6.004], [-8.005, -5.66, -6.004], [0.0, 0.0, -6.004], [-4.002, -5.66, -6.004], [-8.005, 0.0, -6.004], [-4.002, -1.415, -4.002], [-8.005, -7.075, -4.002], [-8.005, 4.245, -4.002], [-4.002, -7.075, -4.002], [-8.005, -1.415, -4.002], [-6.004, -8.49, -4.002], [-6.004, -2.83, -4.002], [-10.006, -2.83, -4.002], [-2.001, -2.83, -4.002], [-6.004, 2.83, -4.002], [-6.004, -9.905, -2.001], [-6.004, -4.245, -2.001], [-10.006, -4.245, -2.001], [-2.001, -4.245, -2.001], [-6.004, 1.415, -2.001], [-4.002, -5.66, -2.001], [-4.002, 0.0, -2.001], [-8.005, 0.0, -2.001], [-4.002, -11.32, -2.001], [-8.005, -5.66, -2.001], [-4.002, -7.075, 0.0], [-4.002, -1.415, 0.0], [-8.005, -1.415, 0.0], [-8.005, 4.245, 0.0], [-8.005, -7.075, 0.0], [-2.001, -2.83, 0.0], [-6.004, -8.49, 0.0], [-6.004, 2.83, 0.0], [-10.006, -2.83, 0.0], [-6.004, -2.83, 0.0], [-2.001, -4.245, 2.001], [-6.004, -9.905, 2.001], [-6.004, 1.415, 2.001], [-10.006, -4.245, 2.001], [-6.004, -4.245, 2.001], [-4.002, -11.32, 2.001], [-4.002, -5.66, 2.001], [-8.005, -5.66, 2.001], [-8.005, 0.0, 2.001], [-4.002, 0.0, 2.001], [-8.005, 4.245, 4.002], [-4.002, -7.075, 4.002], [-8.005, -7.075, 4.002], [-8.005, -1.415, 4.002], [-4.002, -1.415, 4.002], [-10.006, -2.83, 4.002], [-2.001, -2.83, 4.002], [-6.004, -2.83, 4.002], [-6.004, 2.83, 4.002], [-6.004, -8.49, 4.002], [-10.006, -4.245, 6.004], [-2.001, -4.245, 6.004], [-6.004, -4.245, 6.004], [-6.004, 1.415, 6.004], [-6.004, -9.905, 6.004], [-8.005, 0.0, 6.004], [-4.002, -11.32, 6.004], [-4.002, 0.0, 6.004], [-8.005, -5.66, 6.004], [-4.002, -5.66, 6.004], [-3.995, -1.419, 7.949], [-8.024, 4.261, 7.997], [-7.999, -1.453, 7.99], [-4.01, -7.086, 8.038], [-8.001, -7.05, 8.061], [-2.006, -2.816, 7.964], [-6.015, 2.845, 8.006], [-5.977, -2.82, 8.012], [-10.014, -2.844, 8.028], [-6.015, -8.509, 8.033], [-4.01, 0.26, 9.698], [-7.922, 0.083, 9.856], [-0.152, 0.097, 9.943], [-2.008, -4.305, 9.938], [-3.987, -5.715, 10.073], [-6.005, 1.504, 9.984], [-10.031, -4.28, 10.058], [-7.982, -5.651, 10.114], [-5.972, -4.265, 10.081], [-2.028, 1.566, 10.082], [-3.902, -1.193, 11.683], [-2.041, -2.68, 11.668], [-7.891, 4.102, 11.844], [-8.1, -1.226, 11.992], [-9.868, -2.916, 12.061], [-3.856, -7.111, 12.257], [-5.971, -2.77, 12.351], [-8.121, -6.468, 12.473], [-8.392, -4.031, 13.92], [-1.466, -3.004, 13.906], [-5.922, 1.64, 13.957], [-6.068, -7.707, 13.982], [-10.005, -0.186, 14.053], [-0.273, -0.166, 14.12], [-4.216, -2.161, 14.23], [-6.281, -3.103, 15.326], [-10.289, -4.869, 15.399], [-4.042, -6.84, 15.425], [-7.152, -5.81, 15.413], [-9.135, -2.147, 15.48], [-5.146, -9.587, 15.526], [-8.141, 0.708, 15.528], [-3.927, 2.707, 15.525], [-2.223, -1.047, 15.578], [-3.139, -4.053, 15.549], [-7.137, 3.633, 15.533], [-5.094, -0.29, 15.666], [-9.115, -6.724, 16.829], [-5.153, -4.977, 16.835], [-7.15, -1.2, 16.909], [-11.139, -3.007, 16.956], [-9.092, 2.663, 16.953], [-3.14, 0.809, 17.039], [-3.139, -3.967, 18.348], [-9.134, -2.087, 18.381], [-7.129, -5.834, 18.373], [-5.103, -9.606, 18.413], [-7.093, 3.625, 18.374], [-5.162, -0.213, 18.418], [-10.104, -4.891, 18.397], [-4.179, 2.714, 18.432], [-2.099, -1.125, 18.446], [-8.12, 0.73, 18.403], [-6.101, -3.056, 18.37], [-4.154, -6.778, 18.428], [-6.147, -7.704, 19.882], [-8.087, 5.473, 19.891], [-6.141, 1.713, 19.846], [-4.123, -2.111, 19.864], [-10.164, -0.178, 19.837], [-8.096, -3.955, 19.888], [-4.147, -6.762, 21.376], [-10.108, -4.873, 21.3], [-4.143, 2.642, 21.338], [-2.09, -1.173, 21.309], [-8.143, 0.744, 21.291], [-6.113, -3.025, 21.338], [-7.103, 3.58, 21.346], [-5.166, -0.197, 21.308], [-3.128, -3.977, 21.377], [-9.147, -2.044, 21.333], [-7.083, -5.827, 21.401], [-5.122, -9.611, 21.327]]}}, {"contact_face": "(100)", "contact_strains_percent": [-0.1, -5.8], "area_angstrom2": 68.0, "formula": "Al32Au16Be40Te45", "electron_barrier_eV": 2.24, "hole_barrier_eV": 0.17, "interface_energy_J_per_m2": 1.14, "rough_electron_barriers_at_the_semiconductors_upper_and_lower_faces_from_the_field_in_its_middle_eV": [1.97, 2.51], "k_mesh": [6, 2, 1], "largest_force_eV_per_angstrom": 0.068, "relaxation_settled": true, "thickest_mixed_layer_angstrom": 0.0, "contact_atoms": 48, "contact_atoms_over_3.6_angstrom_from_the_semiconductors": 33, "structure_from_the_learned_potential": {"lattice_angstrom": [[0.0, 5.66, 0.0], [-12.007, 0.0, 0.0], [-3.363, 2.177, 43.152]], "species": ["Al", "Al", "Al", "Al", "Al", "Al", "Al", "Al", "Au", "Au", "Au", "Au", "Al", "Al", "Al", "Al", "Al", "Al", "Al", "Te", "Te", "Te", "Te", "Te", "Te", "Be", "Be", "Be", "Te", "Te", "Te", "Be", "Be", "Be", "Be", "Be", "Be", "Te", "Te", "Te", "Te", "Te", "Te", "Be", "Be", "Be", "Te", "Te", "Te", "Be", "Be", "Be", "Te", "Te", "Te", "Be", "Be", "Be", "Te", "Te", "Te", "Be", "Be", "Be", "Te", "Te", "Te", "Be", "Be", "Be", "Te", "Te", "Te", "Be", "Be", "Be", "Te", "Te", "Te", "Be", "Be", "Be", "Te", "Te", "Te", "Be", "Be", "Be", "Be", "Be", "Te", "Be", "Te", "Te", "Be", "Te", "Be", "Te", "Be", "Te", "Te", "Be", "Te", "Te", "Al", "Au", "Au", "Au", "Au", "Al", "Al", "Al", "Al", "Al", "Al", "Al", "Al", "Au", "Au", "Au", "Au", "Al", "Al", "Al", "Al", "Al", "Al", "Al", "Al", "Au", "Au", "Au", "Au"], "cartesian_positions_angstrom": [[-3.305, 2.884, -19.428], [-0.296, 5.784, -19.417], [-3.296, 5.729, -19.384], [-0.285, 2.947, -19.507], [-9.284, 5.813, -19.327], [-6.36, 5.765, -19.303], [-9.255, 3.039, -19.279], [-6.368, 2.979, -19.185], [-10.841, 1.611, -17.915], [-1.737, 4.289, -17.904], [-4.786, 1.482, -17.804], [-7.874, 4.429, -17.462], [-2.966, 2.666, -16.483], [-0.137, 5.609, -16.428], [-3.592, 5.298, -16.318], [-10.212, 3.414, -16.254], [-6.32, 0.269, -16.174], [-9.462, 0.312, -16.199], [-5.721, 3.315, -16.176], [-1.943, 1.007, -14.671], [-10.07, 1.839, -14.147], [-5.907, 1.764, -14.074], [-11.997, 4.332, -12.122], [-4.008, 4.332, -12.11], [-7.996, 4.429, -12.09], [-9.927, 3.012, -11.882], [-6.066, 3.025, -11.841], [-1.998, 3.198, -11.571], [-9.995, 1.441, -10.011], [-1.996, 1.4, -9.997], [-6.008, 1.436, -9.996], [-11.976, 5.652, -10.069], [-4.024, 5.653, -10.062], [-8.005, 5.666, -10.026], [-10.006, 2.841, -8.011], [-1.999, 2.839, -8.003], [-6.003, 2.844, -8.005], [-12.004, 4.26, -8.012], [-4.001, 4.258, -8.009], [-8.004, 4.254, -7.997], [-2.001, 1.415, -6.004], [-10.006, 1.415, -6.004], [-6.004, 1.415, -6.004], [0.0, 0.0, -6.004], [-8.005, 0.0, -6.004], [-4.002, 0.0, -6.004], [0.0, 4.245, -4.002], [-8.005, 4.245, -4.002], [-4.002, 4.245, -4.002], [-10.006, 2.83, -4.002], [-6.004, 2.83, -4.002], [-2.001, 2.83, -4.002], [-10.006, 1.415, -2.001], [-6.004, 1.415, -2.001], [-2.001, 1.415, -2.001], [-8.005, 0.0, -2.001], [-4.002, 0.0, -2.001], [0.0, 0.0, -2.001], [-8.005, 4.245, 0.0], [-4.002, 4.245, 0.0], [0.0, 4.245, 0.0], [-6.004, 2.83, 0.0], [-2.001, 2.83, 0.0], [-10.006, 2.83, 0.0], [-6.004, 1.415, 2.001], [-2.001, 1.415, 2.001], [-10.006, 1.415, 2.001], [-4.002, 0.0, 2.001], [0.0, 0.0, 2.001], [-8.005, 0.0, 2.001], [-4.002, 4.245, 4.002], [0.0, 4.245, 4.002], [-8.005, 4.245, 4.002], [-2.001, 2.83, 4.002], [-10.006, 2.83, 4.002], [-6.004, 2.83, 4.002], [-2.001, 1.415, 6.004], [-10.006, 1.415, 6.004], [-6.004, 1.415, 6.004], [0.0, 0.0, 6.004], [-8.005, 0.0, 6.004], [-4.002, 0.0, 6.004], [-8.008, 4.242, 8.009], [-4.012, 4.249, 8.007], [-11.996, 4.249, 8.009], [-2.0, 2.856, 7.97], [-6.022, 2.822, 8.016], [-9.994, 2.818, 8.022], [-4.022, 5.702, 9.991], [-11.982, 5.684, 10.005], [-1.994, 1.432, 9.952], [-8.019, 5.586, 10.071], [-6.041, 1.402, 10.018], [-9.979, 1.411, 10.035], [-1.986, 2.949, 11.86], [-4.066, 4.213, 11.96], [-6.141, 2.878, 11.96], [-11.94, 4.25, 12.018], [-9.902, 2.876, 12.001], [-8.015, 4.357, 12.163], [-1.914, 1.264, 13.608], [-11.92, 5.572, 14.122], [-5.994, 1.752, 14.18], [-10.221, 1.711, 14.22], [-4.114, 5.498, 14.368], [-11.261, 3.841, 15.862], [-8.117, 0.892, 15.922], [-5.091, 3.704, 15.986], [-2.23, 1.024, 16.217], [-9.649, 5.129, 17.428], [-6.681, 5.097, 17.473], [-0.637, 5.179, 17.472], [-9.7, 2.341, 17.418], [-3.696, 5.125, 17.538], [-6.646, 2.29, 17.559], [-0.593, 2.376, 17.58], [-3.734, 2.33, 17.705], [-11.094, 0.889, 19.03], [-8.207, 3.698, 19.043], [-2.123, 3.771, 19.094], [-5.225, 0.81, 19.122], [-6.739, 5.088, 20.678], [-3.644, 2.281, 20.624], [-0.592, 5.163, 20.642], [-9.677, 2.307, 20.69], [-3.65, 5.127, 20.686], [-0.594, 2.338, 20.632], [-9.676, 5.121, 20.638], [-6.744, 2.251, 20.648], [-8.244, 0.846, 22.277], [-5.19, 3.65, 22.157], [-2.081, 0.92, 22.194], [-11.151, 3.759, 22.29]]}, "structure_relaxed_in_r2scan": {"lattice_angstrom": [[0.0, 5.66, 0.0], [-12.007, 0.0, 0.0], [-3.346, 2.158, 43.043]], "species": ["Al", "Al", "Al", "Al", "Al", "Al", "Al", "Al", "Au", "Au", "Au", "Au", "Al", "Al", "Al", "Al", "Al", "Al", "Al", "Te", "Te", "Te", "Te", "Te", "Te", "Be", "Be", "Be", "Te", "Te", "Te", "Be", "Be", "Be", "Be", "Be", "Be", "Te", "Te", "Te", "Te", "Te", "Te", "Be", "Be", "Be", "Te", "Te", "Te", "Be", "Be", "Be", "Te", "Te", "Te", "Be", "Be", "Be", "Te", "Te", "Te", "Be", "Be", "Be", "Te", "Te", "Te", "Be", "Be", "Be", "Te", "Te", "Te", "Be", "Be", "Be", "Te", "Te", "Te", "Be", "Be", "Be", "Te", "Te", "Te", "Be", "Be", "Be", "Be", "Be", "Te", "Be", "Te", "Te", "Be", "Te", "Be", "Te", "Be", "Te", "Te", "Be", "Te", "Te", "Al", "Au", "Au", "Au", "Au", "Al", "Al", "Al", "Al", "Al", "Al", "Al", "Al", "Au", "Au", "Au", "Au", "Al", "Al", "Al", "Al", "Al", "Al", "Al", "Al", "Au", "Au", "Au", "Au"], "cartesian_positions_angstrom": [[-3.316, 2.882, -19.404], [-0.294, 5.779, -19.4], [-3.289, 5.726, -19.372], [-0.276, 2.956, -19.456], [-9.302, 5.809, -19.328], [-6.336, 5.78, -19.325], [-9.272, 3.051, -19.268], [-6.349, 2.973, -19.17], [-10.836, 1.593, -17.925], [-1.745, 4.299, -17.88], [-4.775, 1.463, -17.816], [-7.854, 4.466, -17.551], [-2.986, 2.662, -16.457], [-0.126, 5.57, -16.394], [-3.598, 5.305, -16.266], [-10.225, 3.408, -16.262], [-6.284, 0.22, -16.153], [-9.47, 0.274, -16.19], [-5.692, 3.292, -16.162], [-1.924, 1.034, -14.673], [-10.026, 1.845, -14.187], [-5.936, 1.731, -14.082], [-12.005, 4.331, -12.125], [-4.012, 4.324, -12.111], [-8.001, 4.41, -12.091], [-9.964, 3.05, -11.815], [-6.05, 3.048, -11.779], [-2.003, 3.183, -11.568], [-9.999, 1.436, -10.016], [-2.0, 1.4, -10.0], [-6.011, 1.431, -9.993], [-11.985, 5.662, -10.057], [-4.024, 5.659, -10.05], [-8.006, 5.676, -10.022], [-10.007, 2.843, -8.002], [-2.0, 2.841, -7.995], [-6.004, 2.845, -7.994], [-12.006, 4.26, -8.02], [-4.002, 4.259, -8.015], [-8.007, 4.258, -8.008], [-2.001, 1.415, -6.004], [-10.006, 1.415, -6.004], [-6.004, 1.415, -6.004], [0.0, 0.0, -6.004], [-8.005, 0.0, -6.004], [-4.002, 0.0, -6.004], [0.0, 4.245, -4.002], [-8.005, 4.245, -4.002], [-4.002, 4.245, -4.002], [-10.006, 2.83, -4.002], [-6.004, 2.83, -4.002], [-2.001, 2.83, -4.002], [-10.006, 1.415, -2.001], [-6.004, 1.415, -2.001], [-2.001, 1.415, -2.001], [-8.005, 0.0, -2.001], [-4.002, 0.0, -2.001], [0.0, 0.0, -2.001], [-8.005, 4.245, 0.0], [-4.002, 4.245, 0.0], [0.0, 4.245, 0.0], [-6.004, 2.83, 0.0], [-2.001, 2.83, 0.0], [-10.006, 2.83, 0.0], [-6.004, 1.415, 2.001], [-2.001, 1.415, 2.001], [-10.006, 1.415, 2.001], [-4.002, 0.0, 2.001], [0.0, 0.0, 2.001], [-8.005, 0.0, 2.001], [-4.002, 4.245, 4.002], [0.0, 4.245, 4.002], [-8.005, 4.245, 4.002], [-2.001, 2.83, 4.002], [-10.006, 2.83, 4.002], [-6.004, 2.83, 4.002], [-2.001, 1.415, 6.004], [-10.006, 1.415, 6.004], [-6.004, 1.415, 6.004], [0.0, 0.0, 6.004], [-8.005, 0.0, 6.004], [-4.002, 0.0, 6.004], [-8.012, 4.247, 8.017], [-4.016, 4.255, 8.02], [-11.999, 4.257, 8.024], [-2.001, 2.86, 7.964], [-6.023, 2.827, 8.01], [-10.0, 2.823, 8.017], [-4.029, 5.715, 9.998], [-11.988, 5.694, 10.021], [-2.001, 1.445, 9.953], [-8.026, 5.599, 10.067], [-6.048, 1.41, 10.027], [-9.99, 1.42, 10.046], [-1.995, 2.974, 11.839], [-4.077, 4.23, 11.979], [-6.14, 2.892, 11.953], [-11.953, 4.268, 12.044], [-9.926, 2.883, 12.002], [-8.029, 4.353, 12.154], [-1.951, 1.314, 13.615], [-11.984, 5.584, 14.178], [-6.015, 1.756, 14.19], [-10.248, 1.699, 14.238], [-4.134, 5.523, 14.389], [-11.205, 3.826, 15.908], [-8.126, 0.888, 15.912], [-5.108, 3.712, 16.013], [-2.203, 0.944, 16.198], [-9.634, 5.141, 17.48], [-6.666, 5.11, 17.497], [-0.592, 5.164, 17.48], [-9.686, 2.333, 17.459], [-3.708, 5.119, 17.551], [-6.628, 2.282, 17.569], [-0.595, 2.336, 17.585], [-3.704, 2.294, 17.674], [-11.085, 0.905, 19.027], [-8.176, 3.682, 19.031], [-2.116, 3.738, 19.047], [-5.212, 0.835, 19.098], [-6.698, 5.081, 20.626], [-3.633, 2.267, 20.592], [-0.594, 5.155, 20.582], [-9.662, 2.3, 20.663], [-3.646, 5.117, 20.61], [-0.596, 2.318, 20.599], [-9.67, 5.109, 20.591], [-6.716, 2.246, 20.625], [-8.213, 0.822, 22.19], [-5.162, 3.658, 22.1], [-2.09, 0.884, 22.117], [-11.155, 3.757, 22.221]]}}], "notes_on_the_results": {"notes": ["in cells 1 and 2 the two interfaces together are rich in the semiconductor's anions, as the search could choose among a face's endings and add atoms; a real contact with fewer to draw on could have another barrier", "at hole barriers under 0.00 eV the Fermi level is inside r²SCAN's own valence band, whose holes may hold the barrier up", "in 1 of its 2 cells the two crystals have mixed, so the interface isn't abrupt: the barrier there is that of the mixed layer found, and not of the contact's own crystal and face, and the interface energy includes the heat of that reaction, as far as this thin cell and short search let it go", "the search could add or remove atoms at the chemical potentials given, as if from a reservoir, and the interface energy includes what that gained; had the two crystals been their only source, with pure elements left over, the same cells would give 1.45 J/m², or less if those elements reacted in turn"]}, "run_times": ["structure search with the learned potential PET-MAD, 4 runs (81 to 212 atoms): 291 to 1,129 s each on 16 vCPUs (AMD EPYC, Intel Xeon).", "r²SCAN relaxation in our DFT code, 2 runs (133 to 212 atoms): 129 to 259 s each on 16 vCPUs (AMD EPYC).", "r²SCAN single point in our DFT code (212 atoms): 702 s on 60 vCPUs (AMD EPYC).", "r²SCAN single point in our DFT code (133 atoms): 134 s on 16 vCPUs (AMD EPYC)."]}